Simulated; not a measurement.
{"formula": "V2O2(CN2)", "space_group": "P-3m1", "property": "refractive index and optical absorption", "method": {"name": "r²SCAN by independent particles, moved to HSE06's gap, without excitons, local fields, phonons or spin–orbit coupling", "program": "dft", "known_error": "We have no test on magnets, and in our tests on 54 other crystals with direct gaps over 1.2 eV, it missed the refractive index measured below the gap by 3% on average."}, "notes": ["The onsets share the error of HSE06's gap. In our tests on seven magnetic oxides of Ti or V, HSE06's gap was 0.9 to 2.2 eV wider than the measured one.", "Coordinates of k are in the reciprocal axes of the conventional cell.", "The remaining notes are on the crystal's structure and ground state.", "r²SCAN can choose the wrong magnetic order, or give one to a crystal that really has none."], "caution": "Some of these results are doubtful; see the notes after them.", "values": {"refractive_index_at_long_wavelengths": 2.35, "electronic_permittivity": 5.52, "refractive_index_at_589_nm": 2.46, "refractive_index_at_589_nm_by_polarisation": {"across c": 2.29, "along c": 2.79}, "birefringence_at_long_wavelengths": 0.445, "birefringence_at_589_nm": 0.502, "abbe_number": 15, "onset_of_direct_absorption_at_1_per_μm_eV": 3.29, "onset_above_band_gap_eV": 0.46, "onset_of_direct_absorption_at_10_per_μm_eV": 3.49, "direct_absorption_at_589_nm_per_μm": 0, "efficiency_of_an_ideal_solar_cell_0.5_μm_thick_by_direct_absorption_percent": 2.0}, "structure": {"cell": {"a": 3.264, "c": 7.698}, "sites": [["V", "2d", "1/3", "2/3", 0.3273], ["C", "1a", 0, 0, 0], ["O", "2d", "1/3", "2/3", 0.597], ["N", "2c", 0, 0, 0.159]], "relaxed_in": "r²SCAN", "starting_structure": "a calculated one from the Alexandria database"}, "ground_state": {"method": "r²SCAN", "program": "dft", "energy_above_hull_meV_per_atom": 124, "magnetic_order": "ferromagnetic"}, "notes_on_the_results": {"notes": ["Every transition is moved up by 1.87 eV, which makes the least direct gap 3.19 eV, as in HSE06. The band gap in HSE06 is 2.83 eV, and without phonons nothing is absorbed between the two.", "The transition across r²SCAN's least direct gap, at a point near k = (0.17, 0, 0.27), is forbidden or nearly so: its Kane energy 2|p|²/m is under 0.01 eV. The first transition at that point whose mean Kane energy is 1 eV or more lies 1.64 eV higher.", "The polarisations' onsets lie close together: their spread, from where one reaches 1 per μm to where all do, is 0.07 eV.", "Up to 10 eV, the mean ε₂, smoothed by 0.1 eV, has peaks of 6.8 at 4.3 eV, 9.4 at 7.0 eV and 6.7 at 8.6 eV.", "Sunlight (AM1.5G) offers 2.9 mA/cm² above the band gap of 2.83 eV, of which a film 500 nm thick on a mirror, with no reflection at its front, absorbs 0.9 by direct transitions. With only the radiative loss of a perfect absorber with that gap, a film's efficiency would be 2.0%. With so indirect a gap a real film also absorbs with a phonon's help, as silicon does, and could be far more efficient. That is as uncertain as the absorption near the edge.", "The shift exceeds the gap that it corrects, so the strength of the absorption near the edge is uncertain. Where that absorption is strong, the index is uncertain too, even at long wavelengths. In a magnet one shift for all transitions is crude, and those within an ion's own shell, which colour many such crystals, are missing.", "The remaining notes are on the crystal's structure and ground state.", "Without a U, the gap in r²SCAN of a compound with moments on an open d shell can be several times too narrow."]}, "run_times": {"this_property": ["HSE06 single point with band energies (7 atoms, 144 k-points, bands at 6 k-points, spin-polarised): 18 s on 16 vCPUs (AMD EPYC).", "r²SCAN single point with independent-particle optics (7 atoms, 576 k-points, 56 bands, k·p interpolation between the k-points, spin-polarised): 37 s on 4 vCPUs (AMD EPYC).", "r²SCAN single point with independent-particle optics (7 atoms, 576 k-points, 1 k-point for the optics, 20 empty bands, spin-polarised): 24 s on 4 vCPUs (AMD EPYC).", "Together these used 8.9 vCPU-minutes."]}}